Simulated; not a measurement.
{"formula": "YCu", "space_group": "Pm-3m", "property": "relaxed structure and ground state", "method": {"name": "SCAN", "program": "VASP 6.6.1", "in_general": "The crystal is relaxed with density functional theory in VASP, a plane-wave PAW code, using SCAN, a meta-GGA functional, with spin. DFT starts from a learned potential's guess (PET-MAD or PET-OMat) where that lies near the starting structure, and from the starting structure too where the guess goes far. A few collinear magnetic orders are tried wherever a moment survives, and the relaxation keeps the starting symmetry unless such an order lowers it. All this is at 0 K, for perfectly ordered crystals, without zero-point energy, spin–orbit coupling, a Hubbard U or long-range dispersion forces. VASP gives the energies, forces and stresses, and our own optimiser moves the atoms and the cell, with the stress corrected for the finite cutoff."}, "values": {"volume_Å3_per_atom": 20.57, "density_g_per_cm3": 6.15, "formation_energy_eV_per_atom": -0.288, "band_gap_eV": 0.0, "magnetic_order": "none"}, "structure": {"cell": {"a": 3.452}, "sites": [["Y", "1a", 0, 0, 0], ["Cu", "1b", 0.5, 0.5, 0.5]], "relaxed_in": "SCAN", "starting_structure": "a calculated one from the Materials Project", "before_relaxation": {"space_group": "Pm-3m", "cell": {"a": 3.458}, "sites": [["Y", "1a", 0, 0, 0], ["Cu", "1b", 0.5, 0.5, 0.5]]}}, "notes_on_the_results": {"notes": ["Relaxed YCu: space group Pm-3m, 2 atoms in the primitive cell, 20.57 Å³ per atom, 6.15 g/cm³", "Neighbours: Y has 8 Cu at 2.99 Å and 6 Y at 3.45 Å. Cu has 8 Y at 2.99 Å and 6 Cu at 3.45 Å.", "Formation energy: −0.288 eV per atom, from hcp Y (space group P6_3/mmc, ferromagnetic in SCAN, unlike the real metal) and fcc Cu (space group Fm-3m).", "Magnetism: no moments. No lower state came from starting with parallel spins.", "Band gap (SCAN): none, so it is a metal. The density of states at the Fermi level, averaged over about 0.1 eV, is 0.53 per eV per atom."]}, "run_times": {"this_calculation": ["VASP, SCAN single point, 3 runs (2 atoms, light settings): from 41 s (11×11×11 k-mesh) to 72 s (11×11×11 k-mesh, spin-polarised) on 4 vCPUs (AMD EPYC), summing to 2.7 min.", "The learned potential PET-OMat, finite-difference Hessian to precondition DFT's relaxation, 2 runs (2 atoms): 9 to 12 s each on 4 vCPUs.", "VASP, SCAN relaxation, 2 runs (2 atoms, 3 steps): 3.4 min (1,024 k-points) and 5.8 min (2,916 k-points) on 4 vCPUs (AMD EPYC).", "VASP, SCAN single point with band energies (2 atoms, 1,024 k-points, bands at 118 k-points): 2.5 min on 4 vCPUs (AMD EPYC).", "Together these used 59 vCPU-minutes."]}}